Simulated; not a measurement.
{"formula": "BaSrMgAsP", "space_group": "Cmc2_1", "property": "electronic permittivity and Born charges", "method": {"name": "HSE06 perturbation theory, with the ions held, on the structure from r²SCAN+rVV10", "program": "dft", "known_error": "In our tests of HSE06 on 19 crystals without moments, the electronic permittivity was typically 2% from the measured one, and at worst 35% too low."}, "notes": ["The indices and the reflectance, at normal incidence, hold well below the gap and above the vibrations, and the polarisability is by Clausius and Mossotti's relation. A single permittivity is a mean over directions, and the single index and the reflectance follow from the mean electronic permittivity. The principal indices are listed lowest first, and the birefringence is their spread.", "Tensors have x along a and y in the plane of a and b, and a Born tensor is that of the atom at its site's listed position, with a row for each direction of the field.", "The structure's stability wasn't tested in HSE06.", "The remaining notes are on the crystal's structure and ground state.", "The gap in r²SCAN+rVV10 is typically 20 to 30% too narrow, by our tests."], "caution": "Some of these results are doubtful; see the notes after them.", "values": {"electronic_permittivity": 7.33, "refractive_index": 2.71, "principal_refractive_indices": [2.691, 2.705, 2.726], "birefringence": 0.035, "reflectance_below_the_gap": 0.212, "electronic_polarisability_Å3_per_formula_unit": 23.7, "electronic_permittivity_tensor": [[7.31, 0, 0], [0, 7.24, 0], [0, 0, 7.43]], "born_charges_e": [{"site": "Ba", "mean": 2.52, "tensor": [[2.35, 0, 0], [0, 3.14, 0.52], [0, 0.49, 2.06]]}, {"site": "Sr", "mean": 2.06, "tensor": [[2.24, 0, 0], [0, 1.55, 0.11], [0, 0.11, 2.4]]}, {"site": "Mg", "mean": 1.7, "tensor": [[1.9, 0, 0], [0, 1.52, 0.06], [0, -0.11, 1.69]]}, {"site": "As", "mean": -3.06, "tensor": [[-3.12, 0, 0], [0, -2.89, -0.42], [0, -0.12, -3.16]]}, {"site": "P", "mean": -3.23, "tensor": [[-3.36, 0, 0], [0, -3.33, 0.09], [0, 0.06, -3.0]]}]}, "structure": {"cell": {"a": 4.463, "b": 17.176, "c": 7.645}, "sites": [["Ba", "4a", 0, 0.2064, 0], ["Sr", "4a", 0, 0.0351, 0.3307], ["Mg", "4a", 0, 0.4073, 0.1768], ["As", "4a", 0, 0.442, 0.5344], ["P", "4a", 0, 0.1624, 0.5974]], "relaxed_in": "r²SCAN+rVV10", "starting_structure": "a calculated one from the Open Quantum Materials Database"}, "ground_state": {"method": "r²SCAN+rVV10", "program": "dft", "energy_above_hull_meV_per_atom": 0, "magnetic_order": "none"}, "notes_on_the_results": {"notes": ["Where the gap without exact exchange is narrow or closed, as it is here, HSE06's electronic permittivity can be far off."]}, "run_times": {"this_property": ["HSE06 single point (10 atoms, 36 k-points): 21 s on 16 vCPUs (AMD EPYC).", "HSE06 DFPT permittivity and Born charges with their ground state (10 atoms, 36 k-points, 432-point k-mesh for the field's response in a reduced basis, 504-point k-mesh for the sum of the electric susceptibility, 12-point k-mesh for the exact exchange in that response): 48 min on 32 vCPUs (Intel Xeon).", "Together these used 26 vCPU-hours."]}}